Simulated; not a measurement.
{"formula": "Cs3B3O4(OH)4·2H2O", "space_group": "Cmc2_1", "property": "band gap", "method": {"name": "HSE06, without phonons or spin–orbit coupling, but for the values that name the coupling", "program": "dft"}, "notes": ["Coordinates of k are in the reciprocal axes of the conventional cell."], "values": {"band_gap_eV": 6.11, "gap_type": "indirect", "valence_top_at": "zone-boundary point k = (1, 0, 0)", "conduction_bottom_at": "Γ", "least_direct_gap_eV": 6.16, "least_direct_gap_at": "Γ", "band_gap_with_spin_orbit_eV": 6.11}, "structure": {"cell": {"a": 14.458, "b": 8.023, "c": 9.829}, "sites": [["Cs", "4a", 0, 0.1083, 0], ["Cs", "8b", 0.2097, 0.4539, 0.024], ["H", "8b", 0.0701, 0.2725, 0.53], ["H", "8b", 0.1025, 0.2463, 0.7471], ["H", "8b", 0.1537, 0.0725, 0.7658], ["H", "8b", 0.2193, 0.2069, 0.2587], ["B", "4a", 0, 0.4974, 0.7512], ["B", "8b", 0.0856, 0.2416, 0.32], ["O", "4a", 0, 0.159, 0.2901], ["O", "4a", 0, 0.3408, 0.6988], ["O", "8b", 0.0827, 0.4206, 0.2795], ["O", "8b", 0.1135, 0.225, 0.4652], ["O", "8b", 0.1593, 0.1922, 0.785], ["O", "8b", 0.1597, 0.1555, 0.2399]], "relaxed_in": "r²SCAN", "starting_structure": "a guess, made by putting other elements into another crystal's structure, and relaxing or resizing it with learned potentials"}, "ground_state": {"method": "r²SCAN", "program": "dft", "energy_above_hull_meV_per_atom": 0, "band_gap_eV": 5.02, "magnetic_order": "none"}, "notes_on_the_results": {"notes": ["Spin–orbit coupling doesn't change the gap in r²SCAN on this structure, and so is taken not to change HSE06's."], "on_the_method": {"known_error": "In our tests on 19 crystals other than halides to which it gave over 6 eV, HSE06 missed the measured gap, mostly an edge of absorption, by 0.65 eV on average, and was usually too narrow."}}, "run_times": {"this_property": ["HSE06 single point with band energies (48 atoms, 16 k-points, bands at 3 k-points): 51 s on 16 vCPUs (Intel Xeon).", "r²SCAN+SOC single point with band energies (48 atoms, 3×3×3 k-mesh, with a search for the band edges over many further k-points): 3.6 min on 16 vCPUs (Intel Xeon).", "Together these used 71 vCPU-minutes.", "Of these, the runs added for a study of the band edges with spin–orbit coupling (methods run: r²SCAN+SOC) used 57 vCPU-minutes.", "A calculation may also rest on runs that weren't added for it."]}}